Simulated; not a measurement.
{"formula": "NiMn5S8", "space_group": "F-43m", "property": "relaxed structure and formation energy", "method": {"name": "r²SCAN", "program": "dft", "known_error": "On magnetic metals in our tests, it missed measured formation enthalpies by 0.08 eV per atom and volumes by 2% on average. Its competing phases and elements may have used any of our builds. Put on one zero, their energies agreed within 0.13 meV per atom in nine of ten, but about one magnetic run in fifty ended in another state."}, "notes": ["A learned potential took the relaxation's first steps, and DFT finished it. No distortion of lower symmetry was looked for, except any that an order of spins or orbitals brings, so the crystal may be unstable against one.", "The hull is built from a list of measured and predicted phases of these elements, in the same method. Most of those were relaxed by a learned potential and then loosely by DFT, which in a few left the potential's cell as it was.", "In our tests the cohesive energies of 22 transition metals missed by 0.4 eV per atom on average, and a compound carries its elements' errors in proportion.", "The states at the Fermi level are averaged over about 0.1 eV.", "A label such as Mn1 counts that element's sites, in the structure's order.", "Our list of phases has no other structure of this formula, so none was compared.", "Without a U, r²SCAN can turn an insulating sulfide or selenide with moments into a metal, as r²SCAN did GaV₄S₈ in our tests, though most such metals had no gap in HSE06 either.", "r²SCAN can give a metal moments that are too large, or that the real one lacks, and can choose the wrong order.", "r²SCAN's large moments on Mn made several metals' volumes over 5% too large in our tests."], "caution": "Some of these results are doubtful; see the notes after them.", "structure": {"cell": {"a": 9.985}, "sites": [["Ni", "4a", 0, 0, 0], ["Mn", "4c", 0.25, 0.25, 0.25], ["Mn", "16e", 0.6253, 0.6253, 0.6253], ["S", "16e", 0.3841, 0.3841, 0.3841], ["S", "16e", 0.8702, 0.8702, 0.8702]], "relaxed_in": "r²SCAN", "before_relaxation": {"source": "a calculated one from the Alexandria database", "space_group": "F-43m", "cell": {"a": 9.73}, "sites": [["Ni", "4a", 0, 0, 0], ["Mn", "4c", 0.25, 0.25, 0.25], ["Mn", "16e", 0.6288, 0.6288, 0.6288], ["S", "16e", 0.3856, 0.3856, 0.3856], ["S", "16e", 0.869, 0.869, 0.869]]}}, "values": {"formation_energy_eV_per_atom": -0.878, "energy_above_hull_meV_per_atom": 22, "cohesive_energy_eV_per_atom": 4.05, "band_gap_eV": 0.0, "states_at_fermi_level_per_eV_per_atom": 0.3, "unenhanced_sommerfeld_coefficient_mJ_per_K2_per_mol_of_atoms": 0.71, "density_g_per_cm3": 3.94, "volume_Å3_per_atom": 17.78, "magnetic_order": "ferrimagnetic", "kind_of_order_is_decided_in_this_method": true, "net_moment_μB_per_formula_unit": 9.0, "dimensions_of_bonding": 3, "is_polar": false, "nearest_neighbours_Å": {"Ni–S": 2.24, "Mn–S": 2.32}, "neighbours": {"Ni": "4 S at 2.24 Å [NiS₄ tetrahedron]", "Mn1": "4 S at 2.32 Å [MnS₄ tetrahedron]", "Mn2": "6 S (3 at 2.41 and 3 at 2.45 Å) [MnS₆ octahedron, angles 85 to 93°]", "S1": "4 Mn (1 at 2.32 and 3 at 2.41 Å)", "S2": "1 Ni at 2.24 Å and 3 Mn at 2.45 Å"}, "shortest_distances_of_other_pairs_Å": {"Mn–Mn": 3.52}, "lowest_mixture_of_other_formulas": [{"formula": "MnS", "space_group": "F-43m", "share_of_atoms": 0.571, "formation_energy_eV_per_atom": -1.12, "structure_is_from": "the Materials Project"}, {"formula": "MnS2", "space_group": "P-3m1", "share_of_atoms": 0.214, "formation_energy_eV_per_atom": -0.782, "structure_is_by_analogy": true}, {"formula": "NiS2", "space_group": "Pa-3", "share_of_atoms": 0.214, "formation_energy_eV_per_atom": -0.429, "structure_is_from": "the Materials Project"}], "energy_above_that_mixture_meV_per_atom": 22}, "notes_on_the_results": {"notes": ["Through its 4 S, Ni shares corners with 12 Mn. Through its 4 S, Mn1 shares corners with 12 Mn (Mn–S–Mn 122°). Through its 6 S, Mn2 shares edges with 6 Mn, and corners with 3 Ni and 3 Mn (Mn–S–Mn 122°).", "The formation energy is relative to ferromagnetic fcc Ni, antiferromagnetic δ-Mn (lower in r²SCAN than its usual form) and orthorhombic S₈.", "The MnS in the mixture lies 45 meV per atom below its usual form, which is in space group Fm-3m (COD 9008675).", "The relaxed crystal is itself among the listed phases, one built by analogy with a form of NiCo₅S₈.", "The Mn ions lie on a symmetry axis and, by a rough count from the net moment, may have their d level partly filled, and no run started from a Jahn–Teller distortion that alternates from ion to ion. So r²SCAN could have missed a gap that needs such a distortion, or an order of the orbitals or charges."]}, "run_times": {"relaxation_and_ground_state": ["The learned potential PET-OMat, first guess at the structure, which DFT may not use (14 atoms): 9 s on 4 vCPUs (AMD EPYC).", "r²SCAN single point, 2 runs (14 atoms, spin-polarised): 32 s (4×4×4 k-mesh) and 49 s (6×6×6 k-mesh, light settings) on 4 vCPUs (AMD EPYC).", "r²SCAN relaxation, 3 runs (spin-polarised): from 12 s (14 atoms, 6×6×6 k-mesh, 5 steps) to 47 s (28 atoms, 72 k-points, 6 steps) on 16 vCPUs (AMD EPYC), summing to 76 s.", "r²SCAN single point, 4 runs (14 atoms, spin-polarised): from 17 s (6×6×6 k-mesh, light settings) to 28 s (7×7×7 k-mesh) on 4 vCPUs (AMD EPYC), summing to 90 s.", "r²SCAN single point, 20 runs (spin-polarised, light settings): from 11 s to 45 s (both of those: 28 atoms, 108 k-points) on 16 vCPUs (AMD EPYC), summing to 7.6 min.", "r²SCAN single point with band energies (14 atoms, 7×7×7 k-mesh, bands at 45 k-points, spin-polarised): 18 s on 16 vCPUs (AMD EPYC).", "r²SCAN single point with band energies (14 atoms, 7×7×7 k-mesh, bands at 2 k-points, spin-polarised): 30 s on 4 vCPUs (AMD EPYC).", "Together these used 2.7 vCPU-hours."]}}